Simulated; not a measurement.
{"formula": "CaBiO(CO3)F", "space_group": "Pcca", "property": "effective masses", "method": {"name": "r²SCAN without spin–orbit coupling or phonons, as the bare bands' conductivity masses, averaged over each edge's carriers at 300 K", "program": "The DFT code and BoltzTraP2 26.3.1"}, "notes": ["A carrier's mass is the harmonic mean over directions.", "The distance to the next band is the least at one k-point, among the states within 0.1 eV of the edge.", "A density-of-states mass gives the effective density of states at 300 K, and can lie under the conductivity mass where a band isn't parabolic.", "Spin–orbit coupling on its heavy atoms can change the masses markedly.", "Values are capped at 50 mₑ. A heavier mass is only rough, and the interpolation's noise can make it far too light.", "The remaining notes are on the crystal's structure and ground state.", "With spin–orbit coupling a gap in r²SCAN is usually too narrow, so it needn't be nearer the real one than the gap without."], "caution": "Some of these results are doubtful; see the notes after them.", "structure": {"cell": {"a": 5.354, "b": 13.591, "c": 5.359}, "sites": [["Ca", "4c", 0, 0.4006, 0.25], ["Bi", "4c", 0, 0.0945, 0.25], ["C", "4c", 0, 0.7439, 0.25], ["O", "4c", 0, 0.8406, 0.25], ["O", "4d", 0.25, 0, 0.0027], ["O", "8f", 0.1482, 0.3007, 0.8973], ["F", "4e", 0.25, 0.5, 0.0125]], "relaxed_in": "r²SCAN", "starting_structure": "a measured one from the Crystallography Open Database"}, "values": {"electron_mass_mₑ": 0.54, "electron_masses_by_direction_mₑ": {"along a": 0.36, "along c": 0.36, "along b": "over 50"}, "electron_density_of_states_mass_mₑ": 0.92, "effective_density_of_conduction_states_at_300_K_per_cm3": 2.2e+19, "conduction_bottom_at": "Γ", "distance_to_the_next_conduction_band_eV": 0.38, "hole_mass_mₑ": 9.8, "hole_masses_by_direction_mₑ": {"along a": 7.0, "along c": 8.0, "along b": 27}, "hole_density_of_states_mass_mₑ": 8.1, "effective_density_of_valence_states_at_300_K_per_cm3": 5.8e+20, "valence_top_at": "Γ", "distance_to_the_next_valence_band_eV": 0.0}, "ground_state": {"method": "r²SCAN", "program": "dft", "energy_above_hull_meV_per_atom": 0, "magnetic_order": "none"}, "notes_on_the_results": {"notes": ["Electrons, whose edge lies at Γ: 0.36 mₑ along a, 0.36 along c and 51 along b, with a harmonic mean of 0.54. Their density-of-states mass, with all bands and valleys, is 0.92 mₑ. At the edge's own wavevector, the next band lies 0.44 eV higher. Among the states within 0.1 eV of the edge, that vertical distance falls to about 0.38 eV.", "The remaining notes are on the crystal's structure and ground state.", "Without spin–orbit coupling, a wide gap in r²SCAN of an oxide of Bi is typically within about 10% of the measured edge of absorption."], "on_the_method": {"known_error": "We have no test on bands as narrow as its holes', whose masses depend strongly on the functional, and whose real carriers often hop as small polarons."}}, "run_times": {"this_property": ["r²SCAN single point with band energies, 6 runs (32 atoms, 36 k-points): from 18 s (bands at 38 k-points) to 62 s (bands at 320 k-points) on 16 vCPUs (AMD EPYC), summing to 3.4 min.", "BoltzTraP2, band interpolation and Boltzmann transport (32 atoms, 6 bands, 455 irreducible k-points): 12 s on 4 vCPUs (AMD EPYC).", "Together these used 55 vCPU-minutes."]}}